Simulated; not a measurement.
{"formula": "SrPaO2N", "space_group": "I4/mcm", "property": "electric field gradients and quadrupole couplings", "method": {"name": "r²SCAN", "program": "dft", "known_error": "In our tests on 74 crystals, 83 quadrupole couplings of various elements lay typically 10% from the measured ones, and within 25% four times in five, though small ones can be far off."}, "notes": ["The gradients are for atoms at rest. Vzz is the tensor's principal value of largest size. A coupling is the size of eQVzz/h, for the isotope's tabulated quadrupole moment Q (Stone, IAEA, INDC(NDS)-0833, 2021). The gradients are calculated with harder PAW data than usual, which can change the gradients at elements other than Pa by about a tenth.", "Spin–orbit coupling is left out, which can move the gradients at and beside Pa. In our tests it moved some heavy elements' by next to nothing, and Bi's in Bi₂Se₃ by over half.", "The remaining notes are on the crystal's structure and ground state.", "Few compounds of Pa have been made, so a missing competing phase is likelier than usual.", "Where empty 5f levels set the gap, that in r²SCAN can be far narrower than a hybrid functional's, and we haven't tested it against measurement.", "With spin–orbit coupling a gap in r²SCAN is usually too narrow, so it needn't be nearer the real one than the gap without."], "structure": {"cell": {"a": 6.062, "c": 8.697}, "sites": [["Sr", "4b", 0, 0.5, 0.25], ["Pa", "4c", 0, 0, 0], ["O", "8h", 0.1722, 0.6722, 0], ["N", "4a", 0, 0, 0.25]], "relaxed_in": "r²SCAN", "starting_structure": "a calculated one from the Alexandria database"}, "values": {"sites": {"Sr": {"Vzz_1e21_V_per_m2": -6.77, "asymmetry": 0.0, "isotope": "87Sr", "quadrupole_coupling_size_MHz": 49.9, "highest_NQR_line_MHz": 8.32}, "Pa": {"Vzz_1e21_V_per_m2": -3.23, "asymmetry": 0.0, "Vzz_axis": "along c (towards a neighbouring N)"}, "O": {"Vzz_1e21_V_per_m2": -0.58, "asymmetry": 0.39, "isotope": "17O", "quadrupole_coupling_size_MHz": 0.357, "highest_NQR_line_MHz": 0.104}, "N": {"Vzz_1e21_V_per_m2": -3.08, "asymmetry": 0.0, "isotope": "14N", "quadrupole_coupling_size_MHz": 1.52, "highest_NQR_line_MHz": 1.14}}}, "ground_state": {"method": "r²SCAN", "program": "dft", "energy_above_hull_meV_per_atom": 25, "magnetic_order": "none"}, "run_times": {"this_property": ["r²SCAN single point with electric field gradients (10 atoms, 6×6×6 k-mesh, 800 eV cutoff): 58 s on 4 vCPUs (Intel Xeon)."]}}